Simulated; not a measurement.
{"formula": "YTi2Al20", "space_group": "Fd-3m", "property": "relaxed structure and formation energy", "method": {"name": "r²SCAN", "program": "dft", "known_error": "On alloys and other crystals with few anions or none in our tests, it missed measured formation enthalpies by 0.05 eV per atom and volumes by 1.5% on average. Its competing phases and elements may have used any of our builds. Put on one zero, their energies agreed within 0.13 meV per atom in nine of ten, but about one magnetic run in fifty ended in another state."}, "notes": ["A learned potential took the relaxation's first steps, and DFT finished it. No distortion of lower symmetry was looked for, except any that an order of spins or orbitals brings, so the crystal may be unstable against one.", "The hull is built from a list of measured and predicted phases of these elements, in the same method. Most of those were relaxed by a learned potential and then loosely by DFT, which in a few left the potential's cell as it was.", "In our tests the cohesive energies of 22 transition metals missed by 0.4 eV per atom on average, and a compound carries its elements' errors in proportion.", "The states at the Fermi level are averaged over about 0.1 eV.", "A label such as Al1 counts that element's sites, in the structure's order.", "The formation energy is relative to hcp Y (ferromagnetic in r²SCAN, unlike the real metal; the moments lower that metal by about 40 meV per Y atom), ω-Ti (lower in r²SCAN than its usual form) and fcc Al.", "Our list of phases has no other structure of this formula, so none was compared."], "values": {"formation_energy_eV_per_atom": -0.233, "energy_above_hull_meV_per_atom": 2, "cohesive_energy_eV_per_atom": 3.94, "band_gap_eV": 0.0, "states_at_fermi_level_per_eV_per_atom": 0.29, "unenhanced_sommerfeld_coefficient_mJ_per_K2_per_mol_of_atoms": 0.68, "density_g_per_cm3": 3.11, "volume_Å3_per_atom": 16.8, "magnetic_order": "none", "dimensions_of_bonding": 3, "is_polar": false, "nearest_neighbours_Å": {"Ti–Al": 2.58, "Al–Al": 2.7, "Y–Al": 3.15}, "neighbours": {"Y": "16 Al (4 at 3.15 and 12 at 3.21 Å)", "Ti": "12 Al (6 at 2.58 and 6 at 2.83 Å) [icosahedron]", "Al1": "12 Al at 3.11 Å and 2 Y at 3.15 Å", "Al2": "2 Ti at 2.58 Å and 10 Al (2 at 2.71, 4 at 2.85 and 4 at 2.86 Å)", "Al3": "10 Al at 2.70 to 3.11 Å, 1 Ti at 2.83 Å and 1 Y at 3.21 Å"}, "lowest_mixture_of_other_formulas": [{"formula": "Al", "share_of_atoms": 0.478}, {"formula": "TiAl3", "space_group": "I4/mmm", "share_of_atoms": 0.348, "formation_energy_eV_per_atom": -0.44}, {"formula": "YAl3", "space_group": "P6_3/mmc", "share_of_atoms": 0.174, "formation_energy_eV_per_atom": -0.468, "structure_is_from": "the Materials Project"}], "energy_above_that_mixture_meV_per_atom": 2}, "structure": {"origin_choice": 2, "cell": {"a": 14.566}, "sites": [["Y", "8a", 0.125, 0.125, 0.125], ["Ti", "16d", 0.5, 0.5, 0.5], ["Al", "16c", 0, 0, 0], ["Al", "48f", 0.4864, 0.125, 0.125], ["Al", "96g", 0.0595, 0.0595, 0.3249]], "relaxed_in": "r²SCAN", "before_relaxation": {"source": "a guess, made by putting other elements into another crystal's structure, and relaxing or resizing it with learned potentials", "space_group": "Fd-3m", "origin_choice": 2, "cell": {"a": 14.564}, "sites": [["Y", "8a", 0.125, 0.125, 0.125], ["Ti", "16d", 0.5, 0.5, 0.5], ["Al", "16c", 0, 0, 0], ["Al", "48f", 0.4873, 0.125, 0.125], ["Al", "96g", 0.0593, 0.0593, 0.3251]]}}, "notes_on_the_results": {"notes": ["The relaxed crystal is itself among the listed phases, one built by analogy with a form of SmTi₂Al₂₀.", "No moments survive from a start with parallel spins."]}, "run_times": {"relaxation_and_ground_state": ["The learned potential PET-MAD, first guess at the structure, which DFT may not use (46 atoms): 10 s on 4 vCPUs (AMD EPYC).", "r²SCAN single point (46 atoms, 16 k-points, spin-polarised): 22 s on 4 vCPUs (AMD EPYC).", "r²SCAN single point, 3 runs (46 atoms): from 8 s (4×4×4 k-mesh, light settings) to 13 s (4×4×4 k-mesh, spin-polarised, light settings) on 16 vCPUs (AMD EPYC), summing to 30 s.", "r²SCAN relaxation (46 atoms, 4×4×4 k-mesh, 4 steps): 12 s on 16 vCPUs (AMD EPYC).", "r²SCAN single point with band energies (46 atoms, 4×4×4 k-mesh, bands at 32 k-points): 20 s on 16 vCPUs (AMD EPYC).", "Together these used 19 vCPU-minutes."]}}